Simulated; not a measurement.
{"formula": "MgPd3Au2", "space_group": "P-62m", "property": "Mössbauer parameters", "of": {"nucleus": "197Au"}, "method": {"name": "r²SCAN", "program": "dft", "known_error": "Those of linear gold(I) were 11 to 38% too small, and those of square-planar gold(III) up to 1.9 mm/s off, most of all where the measured one is near zero."}, "notes": ["Spin–orbit coupling is left out, which can move the gradients at and beside Au. In our tests it moved some heavy elements' by next to nothing, and Bi's in Bi₂Se₃ by over half."], "values": {"sites": {"Au": {"isomer_shift_mm_per_s": null, "quadrupole_splitting_mm_per_s": -1.14, "Vzz_1e21_V_per_m2": -10.8, "asymmetry": 0, "Vzz_axis": "along c"}}}, "structure": {"cell": {"a": 4.918, "c": 4.581}, "sites": [["Mg", "1a", 0, 0, 0], ["Pd", "3g", 0.3367, 0, 0.5], ["Au", "2c", "1/3", "2/3", 0]], "relaxed_in": "r²SCAN", "starting_structure": "a calculated one, made by putting other elements into a structure from the Materials Project or the Crystallography Open Database and relaxing it with the learned potential PET-OMat"}, "ground_state": {"method": "r²SCAN", "program": "dft", "energy_above_hull_meV_per_atom": 53, "magnetic_order": "none"}, "notes_on_the_results": {"notes": ["The parameters are for atoms at rest. Velocities are for the γ ray of 77.3 keV. The splitting has the sign of eQVzz, for the ground level's tabulated quadrupole moment Q of +547 mb (Stone, IAEA, INDC(NDS)-0833, 2021).", "At Au the isomer shift comes out as +1.56 mm/s.", "By Löwdin's projections in the DFT code, Au's d orbitals hold 9.78 electrons, and dxy + dx²−y² − (dxz + dyz)/2 − dz² is +0.01, with z along the axis of Vzz. These counts move charge from anions to cations, so they compare only between sites with like neighbours, and to about 0.03 electron. A positive imbalance makes Vzz more positive, but uneven p orbitals, which aren't counted, often outweigh it.", "The isomer shift is against a source in Pt, from the density at the nucleus by a straight line that is fitted to the measured shifts of 12 sites. It misses those by nearly a fifth of their range, so the shift isn't given as a value.", "The remaining notes are on the crystal's structure and ground state.", "The crystal lies 53 meV per atom above another structure of this formula, one built by analogy with a form of Pd₃Au₂Cd, in space group Cmmm."]}, "run_times": {"this_property": ["r²SCAN single point with electric field gradients (6 atoms, 5,202 k-points): 45 s on 4 vCPUs (Intel Xeon).", "r²SCAN single point with electric field gradients on a coarser k-mesh as a check (6 atoms, 2,366 k-points): 31 s on 4 vCPUs (Intel Xeon).", "r²SCAN single point (6 atoms, 1,100 k-points): 20 s on 4 vCPUs (AMD EPYC).", "Together these used 6.4 vCPU-minutes."]}}